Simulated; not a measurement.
{"formula": "RbMn5Se8", "space_group": "C2/m", "property": "relaxed structure and formation energy", "method": {"name": "r²SCAN", "program": "dft", "known_error": "On magnetic metals in our tests, it missed measured formation enthalpies by 0.08 eV per atom and volumes by 2% on average. Its competing phases and elements may have used any of our builds. Put on one zero, their energies agreed within 0.13 meV per atom in nine of ten, but about one magnetic run in fifty ended in another state."}, "notes": ["A learned potential took the relaxation's first steps, and DFT finished it. No distortion of lower symmetry was looked for, except any that an order of spins or orbitals brings, so the crystal may be unstable against one.", "The hull is built from a list of measured and predicted phases of these elements, in the same method. Most of those were relaxed by a learned potential and then loosely by DFT, which in a few left the potential's cell as it was.", "In our tests the cohesive energies of 22 transition metals missed by 0.4 eV per atom on average, and a compound carries its elements' errors in proportion.", "The states at the Fermi level are averaged over about 0.1 eV.", "A label such as Mn1 counts that element's sites, in the structure's order.", "Our list of phases has no other structure of this formula, so none was compared.", "Without a U, r²SCAN can turn an insulating sulfide or selenide with moments into a metal, as r²SCAN did GaV₄S₈ in our tests, though most such metals had no gap in HSE06 either.", "r²SCAN can give a metal moments that are too large, or that the real one lacks, and can choose the wrong order.", "r²SCAN's large moments on Mn made several metals' volumes over 5% too large in our tests."], "structure": {"cell": {"a": 19.073, "b": 3.757, "c": 9.151, "beta": 104.38}, "sites": [["Rb", "2a", 0, 0, 0], ["Mn", "2d", 0, 0.5, 0.5], ["Mn", "4i", 0.158, 0, 0.4772], ["Mn", "4i", 0.2051, 0, 0.8406], ["Se", "4i", 0.073, 0, 0.6571], ["Se", "4i", 0.2622, 0, 0.3433], ["Se", "4i", 0.3332, 0, 0.0085], ["Se", "4i", 0.4161, 0, 0.6738]], "relaxed_in": "r²SCAN", "before_relaxation": {"source": "a calculated one, made by putting other elements into a structure from the Materials Project or the Crystallography Open Database and relaxing it with the learned potential PET-OMat", "space_group": "C2/m", "cell": {"a": 19.004, "b": 3.763, "c": 9.1, "beta": 104.23}, "sites": [["Rb", "2a", 0, 0, 0], ["Mn", "2d", 0, 0.5, 0.5], ["Mn", "4i", 0.1588, 0, 0.4821], ["Mn", "4i", 0.2043, 0, 0.8393], ["Se", "4i", 0.0724, 0, 0.6585], ["Se", "4i", 0.2617, 0, 0.3445], ["Se", "4i", 0.3317, 0, 0.0076], ["Se", "4i", 0.4134, 0, 0.6685]]}}, "values": {"formation_energy_eV_per_atom": -0.869, "energy_above_hull_meV_per_atom": 16, "cohesive_energy_eV_per_atom": 3.52, "band_gap_eV": 0.0, "states_at_fermi_level_per_eV_per_atom": 0.45, "unenhanced_sommerfeld_coefficient_mJ_per_K2_per_mol_of_atoms": 1.07, "density_g_per_cm3": 5.19, "volume_Å3_per_atom": 22.69, "magnetic_order": "ferromagnetic", "kind_of_order_is_decided_in_this_method": true, "net_moment_μB_per_formula_unit": 20.0, "dimensions_of_bonding": 3, "is_polar": false, "nearest_neighbours_Å": {"Mn–Se": 2.52, "Rb–Se": 3.55}, "neighbours": {"Rb": "10 Se (4 at 3.55, 4 at 3.71 and 2 at 3.74 Å)", "Mn1": "6 Se (2 at 2.52 and 4 at 2.56 Å) [MnSe₆ octahedron, angles 85 to 95°]", "Mn2 and Mn3": "6 Se at 2.54 to 2.70 Å [MnSe₆ octahedron, angles 85 to 98°]", "Se1": "4 Mn (2 at 2.56, 1 at 2.58 and 1 at 2.66 Å) and 1 Rb at 3.74 Å", "Se2": "5 Mn (1 at 2.58 and 4 at 2.70 Å)", "Se3 and Se4": "3 Mn at 2.52 to 2.54 Å and 2 Rb at 3.55 to 3.71 Å"}, "shortest_distances_of_other_pairs_Å": {"Mn–Mn": 3.22, "Rb–Rb": 3.76}, "lowest_mixture_of_other_formulas": [{"formula": "MnSe2", "space_group": "P-3m1", "share_of_atoms": 0.536, "formation_energy_eV_per_atom": -0.675, "structure_is_by_analogy": true}, {"formula": "Rb2Mn3Se4", "space_group": "Ibam", "share_of_atoms": 0.321, "formation_energy_eV_per_atom": -1.211, "structure_is_from": "the Materials Project"}, {"formula": "MnSe", "space_group": "F-43m", "share_of_atoms": 0.143, "formation_energy_eV_per_atom": -0.94, "structure_is_from": "the Materials Project"}], "energy_above_that_mixture_meV_per_atom": 16}, "notes_on_the_results": {"notes": ["Through its 6 Se, Mn1 shares edges with 6 Mn, and corners with 4 Mn (Mn–Se–Mn 131°). Through its 6 Se, Mn2 shares a face with 1 Mn, edges with 6 Mn, and corners with 4 Mn (Mn–Se–Mn 128 to 133°). Through its 6 Se, Mn3 shares a face with 1 Mn, edges with 4 Mn, and corners with 6 Mn (Mn–Se–Mn 128 to 133°). That count leaves out Rb.", "The formation energy is relative to bcc Rb, antiferromagnetic δ-Mn (lower in r²SCAN than its usual form) and trigonal Se.", "The MnSe₂ in the mixture lies 46 meV per atom below a measured form, which is in space group Pa-3 (COD 1010097).", "The MnSe in the mixture lies 40 meV per atom below its usual form, which is in space group Fm-3m (COD 1541251).", "The relaxed crystal is itself among the listed phases, one built by analogy with a form of RbV₅Se₈."]}, "run_times": {"relaxation_and_ground_state": ["The learned potential PET-OMat, first guess at the structure, which DFT may not use (14 atoms): 17 s on 4 vCPUs (AMD EPYC).", "r²SCAN single point (14 atoms, 36 k-points, spin-polarised): 38 s on 4 vCPUs (Intel Xeon).", "r²SCAN single point, 33 runs (spin-polarised): from 11 s (14 atoms, 120 k-points, light settings) to 2.7 min (14 atoms, 360 k-points) on 16 vCPUs, summing to 21 min.", "r²SCAN relaxation, 2 runs (spin-polarised, 6 steps): 43 s (14 atoms, 144 k-points) and 68 s (28 atoms, 80 k-points) on 16 vCPUs (Intel Xeon).", "r²SCAN single point with band energies, 2 runs (14 atoms, 360 k-points, spin-polarised): 90 s (bands at 204 k-points) and 1.8 min (bands at 27 k-points) on 16 vCPUs (Intel Xeon).", "Together these used 7.1 vCPU-hours."]}}